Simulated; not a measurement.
{"formula": "CeB2C2", "space_group": "P4/mbm", "property": "orbital make-up of the electronic states", "method": {"name": "r²SCAN, with Löwdin's projections of the states", "program": "our DFT code", "known_error": "In our tests on 61 crystals, our DFT code and VASP agreed within 0.05 eV on a centre and 1 point on a share nine times in ten, but another choice of orbitals often changes a share by 10 to 60% of itself, and typically moves a centre by 0.1 eV, or by 0.3 for an early metal's d and 0.7 for a metal's p."}, "notes": ["Our DFT code projects the states on free atoms' orbitals, made orthogonal by Löwdin's method, and our own script averages over energy, so counts and shares are approximate.", "A shell's centre is the mean energy of the middle 80% of its filled states, over all its element's atoms, and its marks are the means around their 10% and 90% points. Its count includes its share of the bonds, so a formally empty shell has one too.", "Energies are from the Fermi level, and states are counted down to −12 eV, or −17 for Ce 5d, B 2p and C 2p. A shell may have gaps between its marks, so its centre is a mean and needn't be a level. Weight in a distant band can pull a mark far out, and the centre too.", "Densities of states are of both spins, and are converged to about 5%, except beside narrow peaks and in dips. Those at the Fermi level are averaged over about 0.1 eV, so beside a steep edge they take in its tail.", "The rest of the states lies in shells that aren't named, such as most elements' outer s, or in no orbital, as between the atoms. Most metals' empty p shells aren't projected on, so their neighbours' counts and shares take in part of that weight.", "The d shell of Ce is wide enough to take in part of the neighbours' states, so its weight in the filled states and at the Fermi level can be too high.", "These states are calculated without spin–orbit coupling, which would split Ce 4f.", "The remaining notes are on the crystal's structure and ground state.", "r²SCAN leaves the 4f electron of trivalent Ce at the Fermi level, which can make an insulator a metal. A partly filled 4f shell has several states in r²SCAN, and a calculation can end in one that is up to 0.1 eV per atom above the lowest.", "r²SCAN can give a metal moments that are too large, or that the real one lacks, and can choose the wrong order."], "caution": "The crystal's structure or ground state is in some doubt; see the notes after the results.", "values": {"filled_shells": {"Ce 5d": {"electrons_per_atom": 1.8, "centre_eV": -4.12, "lower_mark_eV": null, "upper_mark_eV": -0.4}, "Ce 4f": {"electrons_per_atom": 1.2, "centre_eV": -0.55, "lower_mark_eV": -3.1, "upper_mark_eV": -0.1}, "B 2p": {"electrons_per_atom": 2.2, "centre_eV": null, "lower_mark_eV": null, "upper_mark_eV": -2.1}, "C 2p": {"electrons_per_atom": 3.3, "centre_eV": -5.1, "lower_mark_eV": -9.7, "upper_mark_eV": -2.4}}, "states_at_the_fermi_level_per_eV_per_atom": 0.36, "mean_states_per_eV_per_atom_in_ranges_from_the_fermi_level": {"−1.5 to 0 eV": 0.24, "−0.3 to 0 eV": 0.58, "0 to 0.3 eV": 0.39, "0 to 1.5 eV": 1.16}, "shares_at_the_fermi_level_percent": {"Ce 4f": 62, "Ce 5d": 20, "B 2p": 10, "C 2p": 6, "the rest": 3}, "states_at_the_fermi_level_per_eV_per_atom_of_its_element": {"Ce 5d": 0.36, "Ce 4f": 1.13, "B 2p": 0.089, "C 2p": 0.052}}, "structure": {"cell": {"a": 5.375, "c": 3.84}, "sites": [["Ce", "2a", 0, 0, 0], ["B", "4h", 0.1372, 0.6372, 0.5], ["C", "4h", 0.3385, 0.8385, 0.5]], "relaxed_in": "r²SCAN", "starting_structure": "a measured one from the Crystallography Open Database"}, "ground_state": {"method": "r²SCAN", "program": "our DFT code", "energy_above_hull_meV_per_atom": 0, "magnetic_order": "antiferromagnetic", "kind_of_order_is_decided_in_this_method": false}, "notes_on_the_results": {"notes": ["Part of B 2p lies far down, among the s bands, which pull its lower mark down to −13.6 eV, and can pull its centre too, which comes out at −6.56 eV, so neither is given as a value.", "Part of Ce 5d lies far down, among the s bands, which pull its lower mark down to −12.0 eV, so that isn't given as a value.", "Within 1.5 eV of the Fermi level the density of states, per eV and atom and averaged over about 0.1 eV, is highest (2.65) at the upper end of that range. Within 1.5 eV of the Fermi level it is lowest (0.072) at the lower end of that range.", "The remaining notes are on the crystal's structure and ground state.", "The magnetic order is undecided, since the lowest states are too close to rank with confidence."]}, "run_times": {"this_property": ["Our DFT code, r²SCAN single point with density of states (40 atoms, 112 k-points, 768-point k-mesh for the density of states, spin-polarised): 12 min on 16 vCPUs (AMD EPYC)."]}}